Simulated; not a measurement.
{"formula": "Ca3Pd4In4", "space_group": "Immm", "property": "plasma frequency and Fermi velocity", "method": {"name": "r²SCAN", "program": "The DFT code and BoltzTraP2 26.3.1", "known_error": "In our tests on 28 metals, its plasma frequencies missed the measured ones by 13% in the median and were mostly too high, most of all in the magnets Fe and FeSn, at 1.7 and 2.6 times the measured."}, "notes": ["BoltzTraP2 interpolated the bands from 2615 irreducible k-points. The sums over the Fermi surface are at 300 K, without spin–orbit coupling. The plasma frequency is Drude's, unscreened. All electrons are taken to have one mean free path λ, which isn't calculated. Correlations that make electrons heavier are left out."], "values": {"plasma_frequency_eV": 4.38, "rms_fermi_velocity_1e5_m_per_s": 6.25, "resistivity_times_mean_free_path_1e-16_ohm_m2": 17.0, "lowest_plasma_frequency_eV": 3.98, "highest_plasma_frequency_eV": 4.81, "resistivity_times_mean_free_path_along_best_axis_1e-16_ohm_m2": 14.0, "resistivity_times_mean_free_path_along_worst_axis_1e-16_ohm_m2": 22.0}, "structure": {"cell": {"a": 4.268, "b": 7.819, "c": 14.733}, "sites": [["Ca", "2a", 0, 0, 0], ["Ca", "4j", 0.5, 0, 0.3812], ["Pd", "4h", 0, 0.1829, 0.5], ["Pd", "4i", 0, 0, 0.2203], ["In", "8l", 0, 0.301, 0.329]], "relaxed_in": "r²SCAN", "starting_structure": "a calculated one from the Alexandria database"}, "ground_state": {"method": "r²SCAN", "program": "dft", "energy_above_hull_meV_per_atom": 36, "magnetic_order": "none"}, "notes_on_the_results": {"notes": ["The plasma frequency is 4.81 eV along a, 4.32 along c and 3.98 along b, with a root mean square of 4.38. On their own k-mesh, these sums have 0.42 states per eV and atom at the Fermi level.", "The resistivity times λ is 14.0 × 10⁻¹⁶ Ω m² along a, 16.9 along c and 22.0 along b, with a harmonic mean of 17.0."]}, "run_times": {"this_property": ["r²SCAN single point with band energies, 10 runs (11 atoms, 192 k-points): from 11 s (bands at 60 k-points) to 50 s (bands at 1,308 k-points) on 16 vCPUs (AMD EPYC), summing to 4.9 min.", "BoltzTraP2, band interpolation and Boltzmann transport, 5 runs (11 atoms, 6 bands): from 6 s (60 irreducible k-points) to 75 s (2,615 irreducible k-points) on 4 vCPUs (AMD EPYC), summing to 2.1 min.", "Together these used 86 vCPU-minutes."]}}